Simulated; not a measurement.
{"material": "Ru(0001) on Pb-ended PbTiO₃(100) (tetragonal perovskite structure)", "family": "metal films on oxides and halides", "design": {"metal": "Ru(0001)", "substrate": "PbTiO3(100):Pb"}, "interface": "Ru(0001) on Pb-ended PbTiO₃(100) (tetragonal perovskite structure)", "metal_structure": "hcp", "model": "A clean film on a clean face, at 0 K. It is strained to a common cell with at least six of its atoms to a layer, and never to a smaller one or a multiple of that, even where the two lattices match, so it usually meets the face at many different sites. The work of adhesion is the work to part them, or twice the metal's surface energy if that is less. The contact angle follows from it by the Young–Dupré equation.", "method": "r²SCAN+rVV10 with PAW at 450 eV, in the DFT code. The learned potential PET-MAD searched for the face's reconstruction and the film's placing, and DFT relaxed the lowest that it found, with the ceramic's lower half held and the film's outer layers rigid. There is no dipole correction. Each material's crystal and surface energy, and an insulator's band edges, were calculated once beforehand, and aren't among this design's timed runs.", "check_against_measurements": {"summary": "The work of adhesion was compared with published wetting, mostly read at second hand (Harding 1970, Ogino 1973, Li 1992, Gladkikh 2015, and others). Nearly all is of liquid drops, whose works were divided by 0.78, the median ratio of the liquids' measured tensions to the calculated surface energies. On 46 pairs, changes were 0.73 J/m² off, against 0.84 for predicting none, but changes of substrate alone were no better than predicting none, and Fe, Co and Ni on silica came out about 1 J/m² too low. So the least change is supported only for a change of metal. A single contact angle, fitted to all pairs, does better, at 0.60. Pairs that reacted in the laboratory were left out, though some are allowed here, such as Ti on MgO. The angle was not scored, and the height and the barrier are unchecked. Three pairs that were found later, on Y₂O₃ and BaTiO₃, were missed by 0.4 to 0.6 J/m², and leave those figures nearly as they are. Only 16 of the listed crystals were compared, so the rest are unchecked, as are films of Sb, Bi and compounds.", "properties": {"work of adhesion": {"bar": "missed, with an error in a change of 0.73 J/m² where at most 0.45 was allowed, and 73% of signs right where 80% were needed", "least_change_taken_as_resolved": "0.8 J/m²"}}, "failed": {"a work of adhesion's change between two substrates": "an error in a change of 0.68 J/m², against a bar of 0.45 and 0.60 for predicting no change"}}, "warnings": ["This face's ending names its highest atoms, or an ionic crystal's highest cation, which needn't make up its whole outer plane.", "There is no Hubbard U, and no spin unless the metal is a magnet, so electrons that pass to the oxide's cations are poorly described.", "There is no spin–orbit coupling, which weakens the bonds of metallic bismuth, and lowers the conduction edge of a compound of lead or bismuth."], "work_of_adhesion_J_per_m2": 1.2, "work_to_part_J_per_m2": 1.2, "work_to_part_before_sides_relax_J_per_m2": 1.55, "work_to_part_by_PET_MAD_J_per_m2": 0.75, "given_back_as_sides_relax_J_per_m2": {"film": 0.1, "ceramic": 0.25}, "contact_angle_degrees": 129, "metal_surface_energy_J_per_m2": 3.24, "ceramic_surface_energy_mean_of_both_faces_J_per_m2": 1.07, "first_layer_above_highest_ceramic_atom_angstrom": 2.26, "first_layer_to_nearest_ceramic_atom": {"Ru–Ti": {"least_angstrom": 4.12, "mean_angstrom": 4.49, "film_atoms": 10, "film_atoms_near_the_least": 4, "near_means_within_angstrom": 0.35}, "Ru–O": {"least_angstrom": 2.25, "mean_angstrom": 2.89, "film_atoms": 10, "film_atoms_near_the_least": 4, "near_means_within_angstrom": 0.35}, "Ru–Pb": {"least_angstrom": 2.69, "mean_angstrom": 2.98, "film_atoms": 10, "film_atoms_near_the_least": 4, "near_means_within_angstrom": 0.35}}, "in_the_top_angstrom_of_a_cell_of_the_bare_face": "1 Pb and 1 O", "area_angstrom2": 65.3, "film_principal_strains": [0.0667, -0.0268], "angle_as_laid_between_film_shortest_in_plane_bond_and_face_shortest_repeat_degrees": 8.8, "k_mesh": [5, 2, 1], "electron_barrier_with_HSE06_edges_eV": 1.04, "ceramic_HSE06_gap_on_its_mesh_eV": 2.93, "barrier_range_over_the_middle_atoms_eV": 0.28, "barrier_definition": "The bulk's HSE06 conduction edge, lined up on the electrostatic potential at the slab's middle atoms, less the slab's r²SCAN+rVV10 Fermi level. The range is the span of those atoms' line-ups. That span is between single sites of a thin, relaxed slab, and isn't the mean's error. In 173 test designs the innermost atoms alone moved the mean by at most about 0.25 eV.", "bulk_HSE06_and_r2SCAN_edges_seconds_on_16_CPUs": 9, "crystals": ["PbTiO₃ is indexed in P4mm, with a = 3.874 Å, c = 4.215 Å, as DFT relaxed it. It started from the Crystallography Open Database's entry 2107521, which PET-MAD relaxed first."], "structure_relaxed_by_PET_MAD": {"cell_angstrom": [[3.874, 4.215, 0.0], [-7.749, 8.43, 0.0], [0.0, 0.0, 29.426]], "elements": ["Ti", "Ti", "Ti", "Ti", "O", "O", "O", "O", "O", "O", "O", "O", "Pb", "Pb", "Pb", "Pb", "O", "O", "O", "O", "Ti", "Ti", "Ti", "Ti", "O", "O", "O", "O", "O", "O", "O", "O", "Pb", "Pb", "Pb", "Pb", "O", "O", "O", "O", "Ti", "Ti", "Ti", "Ti", "O", "O", "O", "O", "O", "O", "O", "O", "Pb", "Pb", "Pb", "Pb", "O", "O", "O", "O", "Ru", "Ru", "Ru", "Ru", "Ru", "Ru", "Ru", "Ru", "Ru", "Ru", "Ru", "Ru", "Ru", "Ru", "Ru", "Ru", "Ru", "Ru", "Ru", "Ru", "Ru", "Ru", "Ru", "Ru", "Ru", "Ru", "Ru", "Ru", "Ru", "Ru", "Ru", "Ru", "Ru", "Ru", "Ru", "Ru", "Ru", "Ru", "Ru", "Ru"], "positions_angstrom": [[-1.937, 6.157, 5.698], [-1.937, 10.372, 5.698], [-5.812, 10.372, 5.698], [1.937, 6.157, 5.698], [-1.938, 7.908, 5.649], [-5.812, 7.908, 5.649], [1.937, 3.693, 5.649], [-1.938, 3.693, 5.649], [-3.875, 5.837, 5.5], [-3.875, 10.052, 5.5], [-0.0, 1.622, 5.5], [-0.0, 5.837, 5.5], [-0.0, 8.373, 7.38], [-3.874, 8.373, 7.38], [-3.874, 12.588, 7.38], [-0.0, 4.158, 7.38], [-1.938, 5.849, 7.504], [-1.938, 10.064, 7.504], [-5.812, 10.064, 7.504], [1.937, 5.849, 7.504], [-1.937, 6.181, 9.474], [-1.937, 10.396, 9.474], [-5.812, 10.396, 9.474], [1.937, 6.181, 9.474], [-1.937, 7.945, 9.474], [-5.812, 7.945, 9.474], [1.937, 3.73, 9.474], [-1.937, 3.73, 9.474], [-3.874, 5.821, 9.474], [-3.874, 10.036, 9.474], [0.0, 1.606, 9.474], [-0.0, 5.821, 9.474], [-3.864, 4.253, 11.358], [-3.877, 8.448, 11.323], [-0.027, -0.005, 11.329], [0.009, 4.25, 11.357], [-1.88, 5.839, 11.424], [-1.937, 10.018, 11.367], [-5.803, 10.05, 11.383], [1.869, 5.807, 11.43], [-1.937, 6.256, 13.406], [-1.953, 10.422, 13.345], [-5.846, 10.266, 13.371], [1.96, 6.088, 13.479], [-1.885, 8.032, 13.358], [-5.791, 7.982, 13.146], [1.81, 3.633, 13.434], [-1.935, 3.677, 13.541], [-3.854, 5.83, 13.234], [-3.861, 10.1, 13.355], [-0.027, 1.519, 13.26], [-0.024, 5.812, 13.533], [-3.834, 4.288, 15.131], [-3.975, 8.215, 15.168], [-0.003, -0.246, 15.138], [-0.041, 4.087, 15.168], [-2.208, 6.018, 15.316], [-1.704, 10.499, 15.278], [-5.942, 9.74, 15.272], [2.159, 5.715, 15.34], [-1.275, 18.154, 17.488], [-3.004, 16.058, 17.68], [-5.719, 16.453, 17.687], [-3.887, 18.556, 17.658], [-6.506, 18.947, 17.482], [-9.353, 19.288, 17.447], [-4.606, 21.053, 17.713], [-7.27, 21.54, 17.707], [-9.965, 22.03, 17.477], [-8.103, 23.994, 17.658], [-3.571, 14.438, 19.605], [-1.502, 16.652, 19.663], [-4.233, 17.045, 19.703], [-2.382, 19.111, 19.674], [-5.146, 19.519, 19.685], [-7.823, 19.907, 19.595], [-6.934, 17.499, 19.668], [-5.786, 22.149, 19.69], [-8.612, 22.478, 19.679], [-10.401, 20.449, 19.58], [-1.148, 18.137, 21.798], [-3.086, 16.029, 21.798], [-5.798, 16.451, 21.798], [-3.86, 18.558, 21.798], [-6.572, 18.98, 21.798], [-9.284, 19.401, 21.798], [-4.635, 21.087, 21.798], [-7.347, 21.509, 21.798], [-10.059, 21.93, 21.798], [-8.122, 24.038, 21.798], [-3.473, 14.484, 23.926], [-1.536, 16.591, 23.926], [-4.248, 17.013, 23.926], [-2.311, 19.12, 23.926], [-5.023, 19.542, 23.926], [-7.735, 19.963, 23.926], [-6.96, 17.434, 23.926], [-5.798, 22.071, 23.926], [-8.51, 22.492, 23.926], [-10.447, 20.385, 23.926]]}, "structure_relaxed_by_DFT": {"cell_angstrom": [[3.874, 4.215, 0.0], [-7.749, 8.43, 0.0], [0.0, 0.0, 29.426]], "elements": ["Ti", "Ti", "Ti", "Ti", "O", "O", "O", "O", "O", "O", "O", "O", "Pb", "Pb", "Pb", "Pb", "O", "O", "O", "O", "Ti", "Ti", "Ti", "Ti", "O", "O", "O", "O", "O", "O", "O", "O", "Pb", "Pb", "Pb", "Pb", "O", "O", "O", "O", "Ti", "Ti", "Ti", "Ti", "O", "O", "O", "O", "O", "O", "O", "O", "Pb", "Pb", "Pb", "Pb", "O", "O", "O", "O", "Ru", "Ru", "Ru", "Ru", "Ru", "Ru", "Ru", "Ru", "Ru", "Ru", "Ru", "Ru", "Ru", "Ru", "Ru", "Ru", "Ru", "Ru", "Ru", "Ru", "Ru", "Ru", "Ru", "Ru", "Ru", "Ru", "Ru", "Ru", "Ru", "Ru", "Ru", "Ru", "Ru", "Ru", "Ru", "Ru", "Ru", "Ru", "Ru", "Ru"], "positions_angstrom": [[-1.937, 6.157, 5.698], [-1.937, 10.372, 5.698], [-5.812, 10.372, 5.698], [1.937, 6.157, 5.698], [-1.938, 7.908, 5.649], [-5.812, 7.908, 5.649], [1.937, 3.693, 5.649], [-1.938, 3.693, 5.649], [-3.875, 5.837, 5.5], [-3.875, 10.052, 5.5], [-0.0, 1.622, 5.5], [-0.0, 5.837, 5.5], [0.0, 8.373, 7.38], [-3.874, 8.373, 7.38], [-3.874, 12.588, 7.38], [0.0, 4.158, 7.38], [-1.938, 5.849, 7.504], [-1.938, 10.064, 7.504], [-5.812, 10.064, 7.504], [1.937, 5.849, 7.504], [-1.937, 6.181, 9.474], [-1.937, 10.396, 9.474], [-5.812, 10.396, 9.474], [1.937, 6.181, 9.474], [-1.937, 7.945, 9.474], [-5.812, 7.945, 9.474], [1.937, 3.73, 9.474], [-1.937, 3.73, 9.474], [-3.874, 5.821, 9.474], [-3.874, 10.036, 9.474], [0.0, 1.606, 9.474], [0.0, 5.821, 9.474], [-3.863, 4.243, 11.338], [-3.877, 8.446, 11.32], [-0.022, -0.011, 11.319], [0.012, 4.247, 11.355], [-1.872, 5.845, 11.412], [-1.941, 10.022, 11.353], [-5.8, 10.068, 11.372], [1.863, 5.82, 11.423], [-1.939, 6.268, 13.387], [-1.948, 10.428, 13.322], [-5.847, 10.27, 13.352], [1.962, 6.091, 13.466], [-1.886, 8.051, 13.34], [-5.782, 7.992, 13.099], [1.795, 3.645, 13.443], [-1.934, 3.698, 13.556], [-3.852, 5.831, 13.179], [-3.863, 10.122, 13.342], [-0.031, 1.528, 13.228], [-0.027, 5.813, 13.53], [-3.822, 4.326, 15.081], [-3.992, 8.213, 15.106], [-0.011, -0.216, 15.092], [-0.045, 4.115, 15.141], [-2.245, 6.064, 15.272], [-1.662, 10.537, 15.226], [-5.946, 9.716, 15.22], [2.169, 5.736, 15.307], [-1.23, 18.153, 17.491], [-3.011, 16.058, 17.613], [-5.748, 16.455, 17.623], [-3.847, 18.569, 17.614], [-6.494, 18.969, 17.481], [-9.346, 19.303, 17.448], [-4.611, 21.051, 17.645], [-7.258, 21.558, 17.638], [-9.964, 22.022, 17.475], [-8.118, 23.995, 17.606], [-3.516, 14.465, 19.563], [-1.528, 16.616, 19.605], [-4.255, 17.032, 19.625], [-2.335, 19.122, 19.618], [-5.076, 19.526, 19.616], [-7.78, 19.943, 19.555], [-6.952, 17.463, 19.605], [-5.795, 22.109, 19.626], [-8.548, 22.488, 19.614], [-10.428, 20.415, 19.542], [-1.135, 18.137, 21.695], [-3.072, 16.029, 21.695], [-5.784, 16.451, 21.695], [-3.847, 18.558, 21.695], [-6.559, 18.98, 21.695], [-9.271, 19.401, 21.695], [-4.622, 21.087, 21.695], [-7.334, 21.509, 21.695], [-10.046, 21.93, 21.695], [-8.109, 24.038, 21.695], [-3.46, 14.484, 23.823], [-1.522, 16.591, 23.823], [-4.234, 17.013, 23.823], [-2.297, 19.12, 23.823], [-5.009, 19.542, 23.823], [-7.722, 19.963, 23.823], [-6.947, 17.434, 23.823], [-5.784, 22.071, 23.823], [-8.496, 22.492, 23.823], [-10.434, 20.385, 23.823]]}, "run_times": ["search of a film's placings with PET-MAD (100 atoms): 78 s on 16 vCPUs (AMD EPYC).", "r²SCAN+rVV10 relaxation of a slab, 5 runs (40 to 100 atoms): 71 to 540 s each on 16 vCPUs (AMD EPYC, Intel Xeon).", "r²SCAN+rVV10 levels of a slab (100 atoms): 47 s on 16 vCPUs (AMD EPYC)."]}